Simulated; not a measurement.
{"material": "Nb₃Sn on ZnTe(001)", "family": "metallic compounds on III–V and II–VI semiconductors", "design": {"semiconductor": "ZnTe", "face": "(001)", "contact": "Nb3Sn"}, "name": "Nb₃Sn on ZnTe(001)", "semiconductor": "ZnTe", "semiconductor_face": "(001)", "contact": "Nb3Sn", "contact_structure": "relaxed from COD 1523423", "contact_space_group": "Pm-3n", "spin": "none, so any magnetic order is left out", "terminating_element": null, "segregated_element": null, "method": "Periodic cells of alternating semiconductor and contact, each with two interfaces and its own orientation of the contact, which takes the strain. The learned potential PET-MAD chose each cell's endings and arrangement. Our DFT code then relaxed all but the semiconductor's middle in r²SCAN (PAW, 480 eV). A barrier joins r²SCAN's Fermi level to the bulk's HSE06 band edges through the electrostatic potential in that middle, with spin–orbit coupling in the valence edge. It and the interface energy are means of the cell's two interfaces. The interface energy is against the bulk semiconductor and the strained contact, whose strain energy is the learned potential's, at the chemical potentials given, and against the pure element for any added atoms. A relaxation has settled once its forces are under 0.12 eV/Å and the next step promises under 0.03 eV, or once they are under 0.35 eV/Å and two steps have gained under 0.03 eV.", "check_against_measurements": {"summary": "This method failed its comparison with measurements on such contacts. Against 47 published barriers of cleanly laid contacts on III–V crystals, nearly all pure metals and two on an antimony-covered face, it was 0.30 eV off (root mean square), and 0.19 eV too low on average. The difference between two contacts on one crystal was 0.22 eV off, which is worse than the 0.17 eV of predicting none, though the difference between two semiconductors under one metal did beat that. These compounds, the ordered alloys and interface energies are unchecked. So these values are this method's, and aren't known to be a real contact's.", "properties": {}}, "notes": ["every interface is clean and at 0 K; the search lets the outer 3 to 4 Å of each crystal mix, which for a reactive metal can take up most or all of the contact, as that may be only 11 Å thick", "the search is short and can miss the lowest arrangement, and the barriers have no image lowering or band bending", "the k-mesh is shifted to leave out the zone's centre, so states at a band's very edge aren't sampled; a negative barrier means that the Fermi level lies in the band, and its size is rough", "VASP supplied the band edges' small steps from the k-mesh to the true extrema, and the spin–orbit shift", "the comparison with measurements above has no II–VI crystal; in a separate one, electron barriers on ZnS, ZnTe and CdTe were nearly 0.4 eV too low"], "caution": "Some of these results are doubtful; see the notes after them.", "electron_barrier_eV": 0.94, "hole_barrier_eV": 1.01, "hse06_band_gap_eV": 1.96, "interface_energy_J_per_m2": 0.82, "values_are": "means over the cells", "cells_without_a_result": 0, "barrier_standard_error_eV": 0.14, "barrier_standard_error_is": "from the 0.14 eV by which such a contact's cells usually scatter", "chemical_potentials_against_the_elements_eV": {"Zn": -0.57, "Te": -0.57, "Nb": -0.17, "Sn": -0.51}, "cells": [{"contact_face": "(110)", "contact_strains_percent": [-0.2, -5.9], "area_angstrom2": 112.2, "formula": "Nb72Sn19Te54Zn48", "electron_barrier_eV": 0.94, "hole_barrier_eV": 1.01, "interface_energy_J_per_m2": 0.82, "k_mesh": [4, 2, 1], "largest_force_eV_per_angstrom": 0.06, "relaxation_settled": true, "thickest_mixed_layer_angstrom": 2.2, "contact_atoms": 91, "contact_atoms_over_3.6_angstrom_from_the_semiconductors": 54, "structure_from_the_learned_potential": {"lattice_angstrom": [[8.647, 0.0, 0.0], [0.0, 12.971, 0.0], [0.165, -2.428, 40.844]], "species": ["Sn", "Sn", "Sn", "Sn", "Sn", "Sn", "Nb", "Nb", "Nb", "Nb", "Nb", "Nb", "Nb", "Nb", "Nb", "Nb", "Nb", "Nb", "Nb", "Nb", "Nb", "Nb", "Nb", "Nb", "Te", "Te", "Te", "Te", "Te", "Te", "Zn", "Zn", "Zn", "Zn", "Sn", "Zn", "Zn", "Te", "Te", "Te", "Te", "Te", "Te", "Zn", "Zn", "Zn", "Zn", "Zn", "Zn", "Te", "Te", "Te", "Te", "Te", "Te", "Zn", "Zn", "Zn", "Zn", "Zn", "Zn", "Te", "Te", "Te", "Te", "Te", "Te", "Zn", "Zn", "Zn", "Zn", "Zn", "Zn", "Te", "Te", "Te", "Te", "Te", "Te", "Zn", "Zn", "Zn", "Zn", "Zn", "Zn", "Te", "Te", "Te", "Te", "Te", "Te", "Zn", "Zn", "Zn", "Zn", "Zn", "Zn", "Te", "Te", "Te", "Te", "Te", "Te", "Zn", "Zn", "Zn", "Zn", "Zn", "Zn", "Te", "Te", "Te", "Te", "Te", "Te", "Zn", "Zn", "Zn", "Zn", "Zn", "Zn", "Te", "Te", "Te", "Te", "Te", "Te", "Nb", "Nb", "Nb", "Nb", "Nb", "Nb", "Nb", "Nb", "Nb", "Nb", "Nb", "Nb", "Nb", "Nb", "Nb", "Nb", "Nb", "Nb", "Sn", "Sn", "Sn", "Sn", "Sn", "Sn", "Nb", "Nb", "Nb", "Nb", "Nb", "Nb", "Nb", "Nb", "Nb", "Nb", "Nb", "Nb", "Nb", "Nb", "Nb", "Nb", "Nb", "Nb", "Sn", "Sn", "Sn", "Sn", "Sn", "Sn", "Nb", "Nb", "Nb", "Nb", "Nb", "Nb", "Nb", "Nb", "Nb", "Nb", "Nb", "Nb", "Nb", "Nb", "Nb", "Nb", "Nb", "Nb"], "cartesian_positions_angstrom": [[4.92, 6.754, -17.495], [2.024, 11.076, -17.497], [3.406, 2.422, -17.478], [6.307, 11.081, -17.484], [7.774, 2.428, -17.462], [0.538, 6.745, -17.448], [4.204, 9.44, -16.445], [4.118, 12.708, -16.429], [1.229, 4.061, -16.41], [1.305, 0.791, -16.405], [7.028, 8.397, -16.411], [7.091, 5.125, -16.358], [4.17, 4.594, -15.7], [1.312, 8.918, -15.658], [7.037, 0.266, -15.65], [8.504, 11.091, -15.644], [2.746, 6.762, -15.628], [5.578, 2.396, -15.613], [5.653, 7.157, -14.582], [5.666, 10.662, -14.49], [2.641, 11.426, -14.489], [8.42, 2.849, -14.466], [2.726, 2.006, -14.464], [8.485, 6.368, -14.301], [2.083, 4.695, -13.747], [3.494, 8.803, -13.707], [4.9, 0.293, -13.697], [6.183, 4.465, -13.686], [7.882, 9.09, -13.689], [0.495, 0.171, -13.672], [2.295, 10.979, -11.787], [8.394, 3.047, -11.742], [6.054, 10.694, -11.753], [7.213, 6.586, -11.719], [3.162, 2.176, -11.54], [1.095, 6.527, -11.541], [5.583, 2.184, -10.584], [2.034, 8.697, -10.14], [6.405, 8.58, -10.033], [6.582, 12.836, -9.973], [2.088, 4.438, -9.946], [6.549, 4.506, -9.845], [2.258, 12.934, -9.881], [4.197, 8.588, -8.548], [8.588, 8.707, -8.501], [4.436, 12.878, -8.363], [0.037, 0.009, -8.392], [4.27, 4.39, -8.361], [8.661, 4.344, -8.26], [4.337, 2.154, -6.915], [4.302, 6.532, -6.877], [4.321, 10.713, -6.897], [0.006, 2.146, -6.859], [0.005, 6.569, -6.877], [8.652, 10.81, -6.891], [6.486, 10.809, -5.35], [6.486, 2.162, -5.35], [6.486, 6.486, -5.35], [2.162, 10.809, -5.35], [2.162, 2.162, -5.35], [2.162, 6.486, -5.35], [6.486, 12.971, -3.822], [6.486, 4.324, -3.822], [6.486, 8.647, -3.822], [2.162, 12.971, -3.822], [2.162, 4.324, -3.822], [2.162, 8.647, -3.822], [0.0, 8.647, -2.293], [0.0, 0.0, -2.293], [0.0, 4.324, -2.293], [4.324, 8.647, -2.293], [4.324, 0.0, -2.293], [4.324, 4.324, -2.293], [0.0, 10.809, -0.764], [0.0, 2.162, -0.764], [0.0, 6.486, -0.764], [4.324, 10.809, -0.764], [4.324, 2.162, -0.764], [4.324, 6.486, -0.764], [2.162, 6.486, 0.764], [2.162, 10.809, 0.764], [2.162, 2.162, 0.764], [6.486, 6.486, 0.764], [6.486, 10.809, 0.764], [6.486, 2.162, 0.764], [2.162, 8.647, 2.293], [2.162, 12.971, 2.293], [2.162, 4.324, 2.293], [6.486, 8.647, 2.293], [6.486, 12.971, 2.293], [6.486, 4.324, 2.293], [4.324, 4.324, 3.822], [4.324, 8.647, 3.822], [4.324, 0.0, 3.822], [8.647, 4.324, 3.822], [8.647, 8.647, 3.822], [8.647, 0.0, 3.822], [4.324, 6.486, 5.35], [4.324, 10.809, 5.35], [4.324, 2.162, 5.35], [8.647, 6.486, 5.35], [8.647, 10.809, 5.35], [8.647, 2.162, 5.35], [6.495, 2.196, 6.85], [6.496, 6.416, 6.887], [6.48, 10.793, 6.854], [2.151, 2.123, 6.851], [2.168, 6.498, 6.855], [2.151, 10.877, 6.887], [2.383, 4.317, 8.306], [6.268, 12.975, 8.307], [6.726, 4.3, 8.464], [1.925, 0.021, 8.469], [2.114, 8.673, 8.465], [6.516, 8.616, 8.467], [4.313, 8.662, 9.91], [4.14, 0.225, 9.984], [4.516, 4.11, 9.984], [0.361, 4.324, 10.027], [8.291, 0.004, 10.028], [8.639, 8.649, 10.136], [5.035, 10.762, 11.753], [3.612, 6.531, 11.757], [7.787, 6.335, 11.838], [0.863, 10.961, 11.838], [2.135, 2.121, 11.875], [6.51, 2.199, 11.877], [7.328, 12.565, 12.685], [1.317, 4.728, 12.688], [4.368, 3.912, 12.696], [4.275, 0.41, 12.701], [1.399, 8.242, 12.682], [7.247, 9.062, 12.693], [4.322, 8.647, 13.7], [7.184, 4.299, 13.81], [1.458, 0.026, 13.812], [2.929, 10.819, 13.816], [5.72, 6.478, 13.817], [8.647, 2.163, 13.864], [0.028, 7.021, 14.545], [8.622, 10.281, 14.551], [5.797, 11.336, 14.564], [2.848, 5.965, 14.567], [2.906, 2.694, 14.619], [5.739, 1.635, 14.621], [2.157, 8.65, 15.612], [6.491, 8.649, 15.614], [7.912, 12.962, 15.656], [0.733, 4.337, 15.657], [5.017, 4.324, 15.663], [3.629, 0.004, 15.665], [7.204, 5.987, 16.613], [1.445, 1.657, 16.626], [4.338, 10.301, 16.6], [7.201, 2.673, 16.63], [1.443, 11.314, 16.616], [4.31, 7.0, 16.604], [4.326, 2.164, 17.537], [7.205, 10.8, 17.511], [1.446, 6.5, 17.51], [5.772, -0.002, 17.596], [8.648, 8.649, 17.568], [2.875, 4.327, 17.595], [5.763, 4.83, 18.513], [8.642, 0.505, 18.516], [2.877, 9.154, 18.493], [0.009, 3.822, 18.52], [2.891, 12.468, 18.518], [5.776, 8.145, 18.496], [2.163, 2.162, 19.514], [5.046, 10.808, 19.499], [7.932, 6.49, 19.496], [6.489, 2.163, 19.517], [0.72, 10.808, 19.499], [3.608, 6.489, 19.501], [4.334, 3.825, 20.498], [7.214, 12.468, 20.505], [1.452, 8.149, 20.488], [4.32, 0.505, 20.508], [7.202, 9.152, 20.498], [1.438, 4.832, 20.508], [1.433, 0.001, 21.427], [4.33, 8.651, 21.413], [7.225, 4.328, 21.425], [2.884, 10.813, 21.483], [5.773, 6.486, 21.485], [8.65, 2.162, 21.504], [2.878, 2.679, 22.4], [5.757, 11.324, 22.395], [8.651, 6.992, 22.387], [5.777, 1.649, 22.409], [0.009, 10.304, 22.39], [2.891, 5.964, 22.396]]}, "structure_relaxed_in_r2scan": {"lattice_angstrom": [[8.647, 0.0, 0.0], [0.0, 12.971, 0.0], [0.169, -2.439, 40.795]], "species": ["Sn", "Sn", "Sn", "Sn", "Sn", "Sn", "Nb", "Nb", "Nb", "Nb", "Nb", "Nb", "Nb", "Nb", "Nb", "Nb", "Nb", "Nb", "Nb", "Nb", "Nb", "Nb", "Nb", "Nb", "Te", "Te", "Te", "Te", "Te", "Te", "Zn", "Zn", "Zn", "Zn", "Sn", "Zn", "Zn", "Te", "Te", "Te", "Te", "Te", "Te", "Zn", "Zn", "Zn", "Zn", "Zn", "Zn", "Te", "Te", "Te", "Te", "Te", "Te", "Zn", "Zn", "Zn", "Zn", "Zn", "Zn", "Te", "Te", "Te", "Te", "Te", "Te", "Zn", "Zn", "Zn", "Zn", "Zn", "Zn", "Te", "Te", "Te", "Te", "Te", "Te", "Zn", "Zn", "Zn", "Zn", "Zn", "Zn", "Te", "Te", "Te", "Te", "Te", "Te", "Zn", "Zn", "Zn", "Zn", "Zn", "Zn", "Te", "Te", "Te", "Te", "Te", "Te", "Zn", "Zn", "Zn", "Zn", "Zn", "Zn", "Te", "Te", "Te", "Te", "Te", "Te", "Zn", "Zn", "Zn", "Zn", "Zn", "Zn", "Te", "Te", "Te", "Te", "Te", "Te", "Nb", "Nb", "Nb", "Nb", "Nb", "Nb", "Nb", "Nb", "Nb", "Nb", "Nb", "Nb", "Nb", "Nb", "Nb", "Nb", "Nb", "Nb", "Sn", "Sn", "Sn", "Sn", "Sn", "Sn", "Nb", "Nb", "Nb", "Nb", "Nb", "Nb", "Nb", "Nb", "Nb", "Nb", "Nb", "Nb", "Nb", "Nb", "Nb", "Nb", "Nb", "Nb", "Sn", "Sn", "Sn", "Sn", "Sn", "Sn", "Nb", "Nb", "Nb", "Nb", "Nb", "Nb", "Nb", "Nb", "Nb", "Nb", "Nb", "Nb", "Nb", "Nb", "Nb", "Nb", "Nb", "Nb"], "cartesian_positions_angstrom": [[4.921, 6.751, -17.482], [2.033, 11.087, -17.475], [3.393, 2.441, -17.472], [6.294, 11.097, -17.469], [7.775, 2.437, -17.446], [0.54, 6.768, -17.44], [4.215, 9.418, -16.431], [4.105, 12.749, -16.404], [1.218, 4.091, -16.39], [1.303, 0.794, -16.395], [7.019, 8.407, -16.417], [7.098, 5.136, -16.351], [4.154, 4.6, -15.667], [1.309, 8.934, -15.622], [7.034, 0.281, -15.62], [8.502, 11.102, -15.62], [2.741, 6.775, -15.601], [5.577, 2.405, -15.592], [5.595, 7.192, -14.594], [5.694, 10.666, -14.497], [2.622, 11.443, -14.486], [8.38, 2.856, -14.445], [2.773, 1.997, -14.465], [8.563, 6.376, -14.296], [2.034, 4.635, -13.731], [3.523, 8.864, -13.681], [4.877, 0.25, -13.671], [6.228, 4.536, -13.693], [7.842, 9.055, -13.695], [0.541, 0.223, -13.662], [2.285, 10.99, -11.792], [8.392, 3.112, -11.732], [6.012, 10.678, -11.779], [7.233, 6.606, -11.756], [3.168, 2.126, -11.549], [1.085, 6.511, -11.546], [5.607, 2.161, -10.623], [2.026, 8.686, -10.153], [6.407, 8.582, -10.063], [6.58, 12.811, -9.964], [2.086, 4.419, -9.947], [6.529, 4.498, -9.843], [2.26, 12.916, -9.866], [4.2, 8.572, -8.577], [8.585, 8.693, -8.515], [4.445, 12.864, -8.363], [0.03, -0.001, -8.39], [4.268, 4.38, -8.362], [8.648, 4.328, -8.283], [4.335, 2.146, -6.907], [4.302, 6.526, -6.873], [4.324, 10.7, -6.894], [0.003, 2.142, -6.851], [0.005, 6.552, -6.877], [8.652, 10.796, -6.886], [6.486, 10.809, -5.35], [6.486, 2.162, -5.35], [6.486, 6.486, -5.35], [2.162, 10.809, -5.35], [2.162, 2.162, -5.35], [2.162, 6.486, -5.35], [6.486, 12.971, -3.822], [6.486, 4.324, -3.822], [6.486, 8.647, -3.822], [2.162, 12.971, -3.822], [2.162, 4.324, -3.822], [2.162, 8.647, -3.822], [0.0, 8.647, -2.293], [0.0, 0.0, -2.293], [0.0, 4.324, -2.293], [4.324, 8.647, -2.293], [4.324, 0.0, -2.293], [4.324, 4.324, -2.293], [0.0, 10.809, -0.764], [0.0, 2.162, -0.764], [0.0, 6.486, -0.764], [4.324, 10.809, -0.764], [4.324, 2.162, -0.764], [4.324, 6.486, -0.764], [2.162, 6.486, 0.764], [2.162, 10.809, 0.764], [2.162, 2.162, 0.764], [6.486, 6.486, 0.764], [6.486, 10.809, 0.764], [6.486, 2.162, 0.764], [2.162, 8.647, 2.293], [2.162, 12.971, 2.293], [2.162, 4.324, 2.293], [6.486, 8.647, 2.293], [6.486, 12.971, 2.293], [6.486, 4.324, 2.293], [4.324, 4.324, 3.822], [4.324, 8.647, 3.822], [4.324, 0.0, 3.822], [8.647, 4.324, 3.822], [8.647, 8.647, 3.822], [8.647, 0.0, 3.822], [4.324, 6.486, 5.35], [4.324, 10.809, 5.35], [4.324, 2.162, 5.35], [8.647, 6.486, 5.35], [8.647, 10.809, 5.35], [8.647, 2.162, 5.35], [6.499, 2.191, 6.872], [6.496, 6.436, 6.906], [6.48, 10.793, 6.882], [2.148, 2.134, 6.872], [2.168, 6.503, 6.882], [2.151, 10.862, 6.906], [2.329, 4.32, 8.341], [6.321, 12.976, 8.341], [6.688, 4.304, 8.474], [1.961, 0.022, 8.475], [2.144, 8.676, 8.503], [6.501, 8.621, 8.503], [4.322, 8.653, 10.044], [4.171, 0.238, 9.994], [4.48, 4.092, 9.994], [0.301, 4.316, 10.078], [8.348, 0.012, 10.077], [8.645, 8.651, 10.14], [5.074, 10.823, 11.725], [3.575, 6.478, 11.727], [7.818, 6.374, 11.803], [0.831, 10.928, 11.804], [2.196, 2.166, 11.817], [6.453, 2.165, 11.816], [7.361, 12.579, 12.689], [1.288, 4.723, 12.689], [4.376, 3.898, 12.695], [4.273, 0.433, 12.695], [1.427, 8.201, 12.686], [7.222, 9.1, 12.688], [4.326, 8.651, 13.654], [7.188, 4.292, 13.761], [1.461, 0.039, 13.762], [2.921, 10.821, 13.779], [5.73, 6.482, 13.78], [8.648, 2.165, 13.81], [0.043, 7.004, 14.532], [8.608, 10.298, 14.533], [5.801, 11.324, 14.537], [2.849, 5.977, 14.536], [2.92, 2.683, 14.582], [5.731, 1.649, 14.582], [2.155, 8.658, 15.578], [6.496, 8.644, 15.578], [7.913, 12.972, 15.624], [0.736, 4.33, 15.624], [5.017, 4.326, 15.636], [3.634, 0.006, 15.636], [7.199, 5.986, 16.58], [1.451, 1.666, 16.601], [4.333, 10.312, 16.584], [7.198, 2.664, 16.603], [1.45, 11.317, 16.58], [4.316, 6.992, 16.585], [4.326, 2.166, 17.485], [7.197, 10.798, 17.446], [1.457, 6.502, 17.447], [5.775, 0.006, 17.587], [8.65, 8.65, 17.546], [2.876, 4.327, 17.587], [5.771, 4.809, 18.48], [8.64, 0.48, 18.489], [2.88, 9.133, 18.467], [0.015, 3.846, 18.488], [2.88, 12.49, 18.478], [5.774, 8.166, 18.47], [2.159, 2.161, 19.484], [5.048, 10.814, 19.468], [7.938, 6.491, 19.464], [6.496, 2.17, 19.488], [0.714, 10.807, 19.461], [3.606, 6.489, 19.47], [4.332, 3.843, 20.465], [7.212, 12.492, 20.478], [1.45, 8.176, 20.464], [4.324, 0.491, 20.47], [7.202, 9.126, 20.46], [1.441, 4.81, 20.477], [1.425, -0.001, 21.37], [4.328, 8.654, 21.358], [7.232, 4.327, 21.38], [2.885, 10.812, 21.474], [5.766, 6.49, 21.477], [8.654, 2.163, 21.509], [2.871, 2.676, 22.36], [5.75, 11.319, 22.357], [8.653, 6.992, 22.357], [5.776, 1.641, 22.368], [0.011, 10.302, 22.351], [2.902, 5.976, 22.357]]}}], "notes_on_the_results": {"notes": ["in cell 1 the two interfaces together are rich in the semiconductor's anions, as the search could choose among a face's endings and add atoms; a real contact with fewer to draw on could have another barrier", "the chemical potentials given are in the middle of the range that the two crystals allow; the search could add or remove atoms at those, as if from a reservoir, and the interface energy includes what that gained; had the two crystals been their only source, with pure elements left over, the same cells would give about 1.2 J/m², or less if those elements reacted in turn", "in its cell the two crystals have mixed, so the interface isn't abrupt: the barrier there is that of the mixed layer found, and not of the contact's own crystal and face, and the interface energy includes the heat of that reaction, as far as this thin cell and short search let it go", "the calculated gap is 0.2 to 0.4 eV narrower than the measured one"]}, "run_times": ["structure search with the learned potential PET-MAD (193 atoms): 1,334 s on 16 vCPUs (AMD EPYC).", "r²SCAN relaxation in our DFT code (193 atoms): 245 s on 60 vCPUs (AMD EPYC).", "r²SCAN single point in our DFT code (193 atoms): 440 s on 60 vCPUs (AMD EPYC)."]}